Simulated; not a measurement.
{"formula": "C19H15BrO3", "space_group": "P-1", "property": "refractive index and optical absorption", "method": {"name": "r²SCAN+rVV10 by independent particles, moved to HSE06's gap, without excitons, local fields, phonons or spin–orbit coupling", "program": "dft", "known_error": "In our tests on three crystals of molecules or rare-gas atoms the refractive index was 6 to 9% too high, partly because their relaxed cells are denser than the measured ones."}, "notes": ["Local fields, which are strong in a molecule or a molecular ion, would lower the index most along its bonds, and can halve the birefringence, though they hardly changed a carbonate's.", "The onsets rest on HSE06's gap, which is too narrow in such crystals, and leave out excitons, which lower a real edge and so take back much of that error, or reverse it. In our two tests, that gap lay 0.3 and 0.4 eV above the measured edge of absorption.", "The remaining notes are on the crystal's structure and ground state.", "In a crystal of molecules, the gap in r²SCAN+rVV10 was typically 35 to 45% narrower than by G₀W₀ in our tests."], "values": {"refractive_index_at_long_wavelengths": 1.88, "electronic_permittivity": 3.52, "refractive_index_at_589_nm": 1.99, "refractive_index_at_589_nm_by_polarisation": {"at 48° from b": 1.65, "at 42° from b": 1.97, "at 33° from a": 2.29}, "birefringence_at_long_wavelengths": 0.477, "birefringence_at_589_nm": 0.641, "abbe_number": 8.4, "onset_of_direct_absorption_at_1_per_μm_eV": 3.06, "onset_above_band_gap_eV": 0.03, "onset_of_direct_absorption_at_10_per_μm_eV": 3.21, "direct_absorption_at_589_nm_per_μm": 0, "efficiency_of_an_ideal_solar_cell_0.5_μm_thick_by_direct_absorption_percent": 3.9}, "structure": {"cell": {"a": 7.273, "b": 9.948, "c": 10.999, "alpha": 97.71, "beta": 95.3, "gamma": 106.49}, "sites": [["C", "2i", 0.0044, 0.2379, 0.247], ["C", "2i", 0.0248, 0.746, 0.2084], ["C", "2i", 0.0517, 0.852, 0.3034], ["C", "2i", 0.1187, 0.2725, 0.9016], ["C", "2i", 0.1244, 0.6333, 0.2065], ["C", "2i", 0.145, 0.2415, 0.3374], ["C", "2i", 0.1966, 0.8443, 0.7463], ["C", "2i", 0.2619, 0.5128, 0.6124], ["C", "2i", 0.3071, 0.07, 0.0757], ["C", "2i", 0.3283, 0.7377, 0.9198], ["C", "2i", 0.3239, 0.6167, 0.5403], ["C", "2i", 0.3484, 0.3192, 0.3496], ["C", "2i", 0.338, 0.1678, 0.9953], ["C", "2i", 0.3546, 0.8361, 0.8383], ["C", "2i", 0.3909, 0.4951, 0.706], ["C", "2i", 0.4182, 0.4214, 0.2749], ["C", "2i", 0.4608, 0.0691, 0.1591], ["C", "2i", 0.4821, 0.7347, 1.0027], ["C", "2i", 0.4838, 0.3008, 0.441], ["H", "2i", 0.029, 0.0716, 0.6969], ["H", "2i", 0.0366, 0.2925, 0.1692], ["H", "2i", 0.032, 0.5374, 0.2335], ["H", "2i", 0.0995, 0.1811, 0.4103], ["H", "2i", 0.1132, 0.4449, 0.5946], ["H", "2i", 0.1545, 0.8634, 0.3851], ["H", "2i", 0.1541, 0.6002, 0.1138], ["H", "2i", 0.1639, -0.0036, 0.0722], ["H", "2i", 0.1887, 0.6604, 0.9183], ["H", "2i", 0.2239, 0.6336, 0.4691], ["H", "2i", 0.2592, 0.6708, 0.2703], ["H", "2i", 0.3192, 0.4351, 0.2012], ["H", "2i", 0.3424, 0.415, 0.7632], ["H", "2i", 0.4412, -0.0056, 0.2235], ["H", "2i", 0.4629, 0.6575, 0.0648], ["O", "2i", 0.1719, 0.3775, 0.9812], ["O", "2i", 0.1845, 0.1577, 0.9058], ["O", "2i", 0.2348, 0.9197, 0.6664], ["Br", "2i", 0.4087, 0.1588, 0.5411]], "relaxed_in": "r²SCAN+rVV10", "starting_structure": "a measured one from the Crystallography Open Database"}, "ground_state": {"method": "r²SCAN+rVV10", "program": "dft", "energy_above_hull_meV_per_atom": 236, "magnetic_order": "none"}, "notes_on_the_results": {"notes": ["Every transition is moved up by 0.70 eV, which makes the least direct gap 3.06 eV, as in HSE06. The band gap in HSE06 is 3.03 eV, and without phonons nothing is absorbed between the two.", "The transition across r²SCAN+rVV10's least direct gap, at Γ, is weak: its Kane energy 2|p|²/m is 0.79 eV, as a mean over polarisations. The first transition at that point whose mean Kane energy is 1 eV or more lies 0.29 eV higher.", "Some polarisation reaches 1 per μm at 3.06 eV, and at 3.54 eV all of them do, a spread of 0.49 eV. The first polarisation lies at 27° from a and the last at 41° from b, 86° apart.", "Up to 10 eV, the mean ε₂, smoothed by 0.1 eV, has peaks of 3.3 at 3.4 eV, 3.3 at 5.2 eV, 3.9 at 5.9 eV and 1.3 at 7.3 eV.", "Sunlight (AM1.5G) offers 1.7 mA/cm² above the band gap of 3.03 eV, of which a film 500 nm thick on a mirror, with no reflection at its front, absorbs 1.6. With only the radiative loss of a perfect absorber with that gap, a film's efficiency would be 3.9%.", "The remaining notes are on the crystal's structure and ground state.", "Its volume ends 9% smaller than in the measured structure from which it began. The calculation leaves out thermal and zero-point expansion."]}, "run_times": {"this_property": ["HSE06 single point with band energies (76 atoms, 12 k-points, bands at 6 k-points): 39 s on 32 vCPUs (Intel Xeon).", "r²SCAN+rVV10 single point with independent-particle optics (76 atoms, 24 k-points, 12-point k-mesh for the optics, 298 bands, k·p interpolation between the k-points): 2.1 min on 16 vCPUs (Intel Xeon).", "r²SCAN+rVV10 single point with independent-particle optics (76 atoms, 24 k-points, 1 k-point for the optics, 98 empty bands): 2.7 min on 16 vCPUs (Intel Xeon).", "Together these used 98 vCPU-minutes."]}}